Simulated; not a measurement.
{"formula": "Ir5Pd", "space_group": "Cmmm", "property": "electric field gradients and quadrupole couplings", "method": {"name": "r²SCAN", "program": "our DFT code", "known_error": "These runs use's own PAW data, which differ from the ground state's."}, "notes": ["The gradients are for atoms at rest. Vzz is the tensor's principal value of largest size. A coupling is the size of eQVzz/h, for the isotope's tabulated quadrupole moment Q (Stone, IAEA, INDC(NDS)-0833, 2021). A site's number counts its element's sites in the structure's order.", "Spin–orbit coupling is left out, which can move the gradients at and beside Ir. In our tests it moved some heavy elements' by next to nothing, and Bi's in Bi₂Se₃ by over half."], "caution": "Some of these results are doubtful; see the notes after them.", "structure": {"cell": {"a": 3.848, "b": 11.596, "c": 3.847}, "sites": [["Ir", "2a", 0, 0, 0], ["Ir", "4i", 0, 0.3314, 0], ["Ir", "4j", 0, 0.1715, 0.5], ["Pd", "2c", 0.5, 0, 0.5]], "relaxed_in": "r²SCAN", "starting_structure": "a calculated one from the Alexandria database"}, "values": {"sites": {"Ir1": {"Vzz_1e21_V_per_m2": -3.95, "asymmetry": 0.04, "Vzz_axis": "along b", "isotope": "191Ir", "quadrupole_coupling_size_MHz": 78.0, "highest_NQR_line_MHz": 39.0}, "Ir2": {"Vzz_1e21_V_per_m2": -2.04, "asymmetry": 0.92, "Vzz_axis": "along a", "isotope": "191Ir", "quadrupole_coupling_size_MHz": 40.2, "highest_NQR_line_MHz": 22.7}, "Ir3": {"Vzz_1e21_V_per_m2": 2.73, "asymmetry": 0.97, "Vzz_axis": "along a", "isotope": "191Ir", "quadrupole_coupling_size_MHz": 53.8, "highest_NQR_line_MHz": 30.8}, "Pd": {"Vzz_1e21_V_per_m2": 0.56, "asymmetry": 0.32, "isotope": "105Pd", "quadrupole_coupling_size_MHz": 8.86, "highest_NQR_line_MHz": 2.61}}}, "ground_state": {"method": "r²SCAN", "program": "our DFT code", "energy_above_hull_meV_per_atom": 91, "magnetic_order": "none"}, "notes_on_the_results": {"notes": ["At Ir1, a coarser mesh of k-points changes the gradient by 6%.", "At Ir3, a coarser mesh of k-points changes the gradient by 6%.", "By Löwdin's projections in our DFT code, Ir1's d orbitals hold 7.91 electrons, and dxy + dx²−y² − (dxz + dyz)/2 − dz² is +0.05, with z along the axis of Vzz; Ir2's d orbitals hold 7.87 electrons, and dxy + dx²−y² − (dxz + dyz)/2 − dz² is +0.01, with z along the axis of Vzz; Ir3's d orbitals hold 7.83 electrons, and dxy + dx²−y² − (dxz + dyz)/2 − dz² is +0.01, with z along the axis of Vzz. These counts move charge from anions to cations, so they compare only between sites with like neighbours, and to about 0.03 electron. A positive imbalance makes Vzz more positive, but uneven p orbitals, which aren't counted, often outweigh it.", "The gradient at Pd is what is left of large parts that cancel. In our repeats of gradients over 0.3 × 10²¹ V/m² that passed our other checks, our DFT code's and VASP's sizes differed by over a quarter at 3 of 36 sites of Pd.", "The gradient at Ir1, Ir2 and Ir3 is less sure than the known error says.", "At Pd, a coarser mesh of k-points may change the gradient by up to a quarter, or by 0.04 × 10²¹ V/m² where it is small.", "Where the asymmetry is near 1, Vzz's sign and axis say little."]}, "run_times": {"this_property": ["Our DFT code, r²SCAN single point with electric field gradients (6 atoms, 4,500 k-points): 73 s on 4 vCPUs (Intel Xeon).", "Our DFT code, r²SCAN single point with electric field gradients on a coarser k-mesh as a check (6 atoms, 2,112 k-points): 50 s on 4 vCPUs (Intel Xeon).", "Our DFT code, r²SCAN single point (6 atoms, 972 k-points): 26 s on 4 vCPUs (Intel Xeon).", "Together these used 9.9 vCPU-minutes."]}}